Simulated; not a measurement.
{"formula": "Ba3TiS5", "space_group": "I4/mcm", "property": "pair of antisites", "of": {"defect": "Ba and Ti on each other's sites", "charge": 0}, "method": {"name": "r²SCAN+rVV10 supercell, relaxed in a fixed cell", "program": "dft", "known_error": "It wasn't checked against measurement; in our tests larger cells changed it by up to 0.52 eV, and may change it by more where the two atoms aren't neighbours or leave their sites."}, "notes": ["Only the neutral defect was calculated, though in a crystal with a gap a charged one may cost less.", "An element's sites are numbered in the order in which the structure lists them.", "The remaining notes are on the crystal's structure and ground state.", "The gap in r²SCAN+rVV10 is typically 20 to 30% too narrow, by our tests."], "values": {"energy_to_exchange_two_nearby_atoms_eV": null}, "structure": {"cell": {"a": 8.421, "c": 13.869}, "sites": [["Ba", "4a", 0, 0, 0.25], ["Ba", "8h", 0.1612, 0.6612, 0], ["Ti", "4b", 0, 0.5, 0.25], ["S", "4c", 0, 0, 0], ["S", "16l", 0.1492, 0.6492, 0.3478]], "relaxed_in": "r²SCAN+rVV10", "starting_structure": "a measured one from the Crystallography Open Database"}, "ground_state": {"method": "r²SCAN+rVV10", "program": "dft", "energy_above_hull_meV_per_atom": 0, "magnetic_order": "none"}, "notes_on_the_results": {"notes": ["Its energy isn't settled. Of the 42 atoms over 5.3 Å away, it moves 1 by more than the 0.5 Å that is allowed. The largest such move is S's 0.75 Å, so the supercell may be too small for it, or the crystal unstable. In a supercell of 72 atoms that repeats every 11.9 Å, the calculation gave 4.54 eV for the exchange of Ba2–Ti (3.96 Å). A lone swap's energy in this crystal may be very different, so nothing here counts as a value. A learned potential (PET-OMat) gave DFT its first guess."]}, "run_times": {"this_property": ["The learned potential PET-OMat, relaxations of a supercell with an antisite pair (72 atoms, 2 defect positions): 80 s on 16 vCPUs (AMD EPYC).", "r²SCAN+rVV10 relaxation in a fixed cell, 2 runs (72 atoms, 4 k-points): 33 s (6 steps) and 42 s (7 steps) on 16 vCPUs (AMD EPYC).", "r²SCAN+rVV10 single point, 3 runs (72 atoms): from 33 s to 39 s (both of those: 4 k-points, spin-polarised) on 16 vCPUs (AMD EPYC), summing to 1.8 min.", "r²SCAN+rVV10 single point, 2 runs (18 atoms): 12 s (16 k-points) and 14 s (32 k-points) on 4 vCPUs (AMD EPYC).", "Together these used 71 vCPU-minutes.", "Its runs, timed or not, include those on the perfect crystal."]}}